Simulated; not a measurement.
{"series": "Two layers of WSi₂N₄, parallel", "what_changes": "the density of added electrons", "about": "These values are gathered from the members' own records, and the series may have further members that aren't given here. A pair of members is compared in the methods that have both. The methods disagree on it if two put it in opposite orders, each by more than any stated margin, and it's otherwise too close to tell if one is within that margin. Signs are counted likewise. A percentage is null where the mean size is within the margin. Agreement between methods doesn't show that they're right.", "quantities": [{"quantity": "the potential's step in the first hollow (AbBcBbA BcCaCcB), in mV", "methods_and_checks": ["Plane-wave PAW DFT in VASP, for free-standing layers with static nuclei, each in its method's own structure. Each layer's type of structure is assumed, and it may never have been made in that form. A stacking's letters are its planes' sites from the bottom, with capitals for the anions and a space between layers. A step is the electrostatic potential in the vacuum above less that below. With carriers, r²SCAN+rVV10's steps are 38% off those measured in bilayers over one gate, and mostly too high. The atoms are held."], "members": [{"member": "−3×10¹³ electrons/cm²", "r²SCAN+rVV10": 12.7, "LDA": 15.0}, {"member": "−1×10¹³ electrons/cm²", "r²SCAN+rVV10": 38.5, "LDA": 42.4}, {"member": "−0.3×10¹³ electrons/cm²", "r²SCAN+rVV10": 87.4, "LDA": 93.2}, {"member": "0×10¹³ electrons/cm²", "r²SCAN+rVV10": 133.7, "LDA": 138.8}, {"member": "+0.3×10¹³ electrons/cm²", "r²SCAN+rVV10": 77.9, "LDA": 83.9}, {"member": "+1×10¹³ electrons/cm²", "r²SCAN+rVV10": 37.4, "LDA": 26.7}, {"member": "+3×10¹³ electrons/cm²", "r²SCAN+rVV10": 17.9, "LDA": -9.4}], "agreement": {"margin": 0.5, "all methods": {"on_each_member's_sign": {"agree": 6, "disagree": 1}, "on_each_pair's_order": {"agree": 20, "disagree": 1}}, "LDA against r²SCAN+rVV10": {"on_each_member's_sign": {"agree": 6, "disagree": 1}, "on_each_pair's_order": {"agree": 20, "disagree": 1}, "mean_difference": -2.13, "mean_absolute_difference_as_percent_of_the_mean_size": 15.1, "mean_absolute_difference_in_changes_between_members_as_percent_of_their_mean_size": 25.0}}}, {"quantity": "the energy of the bridge over the first hollow (AbBcBbA BcCaCcB), in meV per cell"}]}